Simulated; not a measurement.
{"material": "amorphous TbYO₃ on GaN", "family": "amorphous insulators on GaN and silicon carbide", "design": {"channel": "GaN", "host": "Tb", "guest": "Y", "share": 0.5, "nitrogen": 0}, "what": "one periodic stack of partly crystallised TbYO₃ and GaN(0001), with two interfaces", "formula": "Ga120Tb20Y20H18N120O69", "method": "Quenched from the melt with the learned potential PET-MAD, and partly relaxed in r²SCAN (our DFT code) with the channel's inner planes held. The barriers use this stack's line-up, HSE06 edges for the channel, and dielectric-dependent PBE0 edges for the vibrating glass. The channel is two mirrored halves, whose backs are capped with hydrogen and face each other across a gap.", "check_against_measurements": {"summary": "Barriers for holes were compared with 18 photoemission values from three groups, mostly of simple oxides on GaN. A change of insulator within one group's values was 0.63 eV off, against 1.03 eV for predicting no change, but among the metal oxides alone it was hardly better than predicting no change. Barriers for electrons failed the same check (1.6 eV off, no better than no change), and oxynitrides, the interface's own dipole and the other properties are unchecked.", "properties": {"barrier for holes": {"bar": "missed, with an error in a change of 0.63 eV, where 0.5 was allowed and predicting no change gives 1.03", "least_change_taken_as_resolved": "0.65 eV"}}, "failed": {"barrier for electrons": "an error in a change of 1.63 eV, against a bar of 0.50 and 1.60 for predicting no change"}}, "known_limit": "Against 12 measured cases on GaN and SiC, ten of this method's conduction edges were within about 0.8 eV, as often high as low. MgO's was about 3 eV too low, and that of an oxide of Al and Ti 1.5 eV too high. So a change in the barrier for electrons between insulators was no better than predicting none. Where our DFT code holds a lanthanide's 4f shell in the core, it uses pslibrary's PAW files with an added f projector. That projector was set by agreement with VASP, so a repeat in VASP isn't wholly independent.", "caveats": ["The learned potential treated Tb as Y. DFT has Tb with its 4f shell in the core, so the edges leave out any 4f levels.", "By our own rule, a cell is partly crystallised if its cations' strongest Bragg peak is over half a perfect crystal's. Glassy ones have 0.15 to 0.4 of it, and some lie between.", "The hybrid's gaps of these glasses can miss those of real films by about 2 eV either way. Silica's is 9.9 eV against a measured 8.9 (Afanas'ev and Stesmans, 2000), and MgO's barriers on GaN are 2.3 eV for holes and 0.1 for electrons, against a measured 1.2 and 2.8 (Supardan and colleagues, 2019)."], "quench_ps": 13.8, "partly_crystallised": true, "strongest_bragg_peak_of_the_cations": 0.636, "barriers_ev": {"electrons": 1.612, "holes": 0.862}, "r2scan_gap_at_one_k_point_ev": 2.319, "largest_force_left_ev_angstrom": 0.119, "structure_from_learned_potential": {"lattice_angstrom": [[9.567, 5.524, 0.0], [-9.567, 5.524, 0.0], [0.0, 0.0, 45.404]], "sites_fractional": [["Ga", 0.9973, 0.4971, 0.6076], ["Ga", 0.1642, 0.8327, 0.6193], ["Ga", 0.9976, 0.9992, 0.6184], ["Ga", 0.1652, 0.3377, 0.6163], ["Ga", 0.3358, 0.6725, 0.6159], ["Ga", 0.3257, 0.1633, 0.6206], ["Ga", 0.4945, 0.4965, 0.62], ["Ga", 0.664, 0.834, 0.6195], ["Ga", 0.4996, 0.0085, 0.6198], ["Ga", 0.6642, 0.3318, 0.6193], ["Ga", 0.8338, 0.6679, 0.6205], ["Ga", 0.8262, 0.1579, 0.6157], ["N", 0.1646, 0.6666, 0.6028], ["N", 0.3286, 0.9998, 0.6048], ["N", 0.1644, 0.1686, 0.6041], ["N", 0.3345, 0.5034, 0.6033], ["N", 0.5024, 0.8414, 0.604], ["N", 0.4952, 0.3303, 0.6055], ["N", 0.6638, 0.6638, 0.6059], ["N", 0.8307, 0.9932, 0.6027], ["N", 0.6645, 0.1692, 0.603], ["N", 0.8304, 0.5005, 0.6039], ["N", 0.9979, 0.8318, 0.6045], ["N", 0.9945, 0.3286, 0.6022], ["Ga", 0.1689, 0.6695, 0.5594], ["Ga", 0.3333, 0.0006, 0.5617], ["Ga", 0.1668, 0.166, 0.5612], ["Ga", 0.3346, 0.5006, 0.5606], ["Ga", 0.5021, 0.8361, 0.5611], ["Ga", 0.4986, 0.3325, 0.5619], ["Ga", 0.6661, 0.6665, 0.5621], ["Ga", 0.8329, 0.9979, 0.5605], ["Ga", 0.6656, 0.1667, 0.5607], ["Ga", 0.8297, 0.5001, 0.56], ["Ga", 0.9995, 0.8331, 0.5615], ["Ga", 0.9994, 0.3303, 0.559], ["N", 0.0, 0.5, 0.5467], ["N", 0.1667, 0.8333, 0.5467], ["N", 0.0, 0.0, 0.5467], ["N", 0.1667, 0.3333, 0.5467], ["N", 0.3333, 0.6667, 0.5467], ["N", 0.3333, 0.1667, 0.5467], ["N", 0.5, 0.5, 0.5467], ["N", 0.6667, 0.8333, 0.5467], ["N", 0.5, 0.0, 0.5467], ["N", 0.6667, 0.3333, 0.5467], ["N", 0.8333, 0.6667, 0.5467], ["N", 0.8333, 0.1667, 0.5467], ["Ga", 0.0, 0.5, 0.5035], ["Ga", 0.1667, 0.8333, 0.5035], ["Ga", 0.0, 0.0, 0.5035], ["Ga", 0.1667, 0.3333, 0.5035], ["Ga", 0.3333, 0.6667, 0.5035], ["Ga", 0.3333, 0.1667, 0.5035], ["Ga", 0.5, 0.5, 0.5035], ["Ga", 0.6667, 0.8333, 0.5035], ["Ga", 0.5, 0.0, 0.5035], ["Ga", 0.6667, 0.3333, 0.5035], ["Ga", 0.8333, 0.6667, 0.5035], ["Ga", 0.8333, 0.1667, 0.5035], ["N", 0.1667, 0.6667, 0.4895], ["N", 0.3333, 1.0, 0.4895], ["N", 0.1667, 0.1667, 0.4895], ["N", 0.3333, 0.5, 0.4895], ["N", 0.5, 0.8333, 0.4895], ["N", 0.5, 0.3333, 0.4895], ["N", 0.6667, 0.6667, 0.4895], ["N", 0.8333, 1.0, 0.4895], ["N", 0.6667, 0.1667, 0.4895], ["N", 0.8333, 0.5, 0.4895], ["N", 0.0, 0.8333, 0.4895], ["N", 1.0, 0.3333, 0.4895], ["Ga", 0.1667, 0.6667, 0.4463], ["Ga", 0.3333, 1.0, 0.4463], ["Ga", 0.1667, 0.1667, 0.4463], ["Ga", 0.3333, 0.5, 0.4463], ["Ga", 0.5, 0.8333, 0.4463], ["Ga", 0.5, 0.3333, 0.4463], ["Ga", 0.6667, 0.6667, 0.4463], ["Ga", 0.8333, 1.0, 0.4463], ["Ga", 0.6667, 0.1667, 0.4463], ["Ga", 0.8333, 0.5, 0.4463], ["Ga", 0.0, 0.8333, 0.4463], ["Ga", 1.0, 0.3333, 0.4463], ["N", 0.0, 0.5, 0.4323], ["N", 0.1667, 0.8333, 0.4323], ["N", 0.0, 0.0, 0.4323], ["N", 0.1667, 0.3333, 0.4323], ["N", 0.3333, 0.6667, 0.4323], ["N", 0.3333, 0.1667, 0.4323], ["N", 0.5, 0.5, 0.4323], ["N", 0.6667, 0.8333, 0.4323], ["N", 0.5, 0.0, 0.4323], ["N", 0.6667, 0.3333, 0.4323], ["N", 0.8333, 0.6667, 0.4323], ["N", 0.8333, 0.1667, 0.4323], ["Ga", 0.0, 0.5, 0.3891], ["Ga", 0.1667, 0.8333, 0.3891], ["Ga", 0.0, 0.0, 0.3891], ["Ga", 0.1667, 0.3333, 0.3891], ["Ga", 0.3333, 0.6667, 0.3891], ["Ga", 0.3333, 0.1667, 0.3891], ["Ga", 0.5, 0.5, 0.3891], ["Ga", 0.6667, 0.8333, 0.3891], ["Ga", 0.5, 0.0, 0.3891], ["Ga", 0.6667, 0.3333, 0.3891], ["Ga", 0.8333, 0.6667, 0.3891], ["Ga", 0.8333, 0.1667, 0.3891], ["N", 0.1667, 0.6667, 0.375], ["N", 0.3333, 1.0, 0.375], ["N", 0.1667, 0.1667, 0.375], ["N", 0.3333, 0.5, 0.375], ["N", 0.5, 0.8333, 0.375], ["N", 0.5, 0.3333, 0.375], ["N", 0.6667, 0.6667, 0.375], ["N", 0.8333, 1.0, 0.375], ["N", 0.6667, 0.1667, 0.375], ["N", 0.8333, 0.5, 0.375], ["N", 0.0, 0.8333, 0.375], ["N", 1.0, 0.3333, 0.375], ["H", 0.3333, 1.0, 0.3526], ["H", 0.1667, 0.1667, 0.3526], ["H", 0.3333, 0.5, 0.3526], ["H", 0.5, 0.8333, 0.3526], ["H", 0.6667, 0.6667, 0.3526], ["H", 0.6667, 0.1667, 0.3526], ["H", 0.8333, 0.5, 0.3526], ["H", 0.0, 0.8333, 0.3526], ["H", 1.0, 0.3333, 0.3526], ["Ga", 0.005, 0.5049, 0.0004], ["Ga", 0.1702, 0.8287, 0.9962], ["Ga", 0.0063, 0.9951, 0.995], ["Ga", 0.1717, 0.3351, 0.009], ["Ga", 0.3299, 0.6562, 1.0], ["Ga", 0.3386, 0.1646, 0.008], ["Ga", 0.5052, 0.5017, 0.9999], ["Ga", 0.6751, 0.8399, 0.9999], ["Ga", 0.5037, 0.993, 0.9982], ["Ga", 0.6728, 0.3352, 0.9989], ["Ga", 0.8367, 0.6694, 0.999], ["Ga", 0.8426, 0.1672, 0.999], ["N", 0.1705, 0.6685, 0.0148], ["N", 0.337, 0.9967, 0.0133], ["N", 0.1694, 0.1644, 0.0135], ["N", 0.3398, 0.4973, 0.0162], ["N", 0.5002, 0.8268, 0.0137], ["N", 0.5046, 0.333, 0.0143], ["N", 0.6699, 0.6688, 0.0142], ["N", 0.8464, 0.0038, 0.0138], ["N", 0.6712, 0.1652, 0.0126], ["N", 0.8349, 0.5009, 0.0142], ["N", 0.0076, 0.8345, 0.0127], ["N", 0.0048, 0.3359, 0.0149], ["Ga", 0.1671, 0.6674, 0.057], ["Ga", 0.3334, 0.996, 0.0573], ["Ga", 0.1645, 0.1637, 0.0585], ["Ga", 0.3364, 0.5025, 0.0588], ["Ga", 0.5004, 0.8324, 0.0566], ["Ga", 0.5029, 0.3356, 0.058], ["Ga", 0.6681, 0.668, 0.0568], ["Ga", 0.8353, 0.0004, 0.0565], ["Ga", 0.667, 0.1662, 0.0561], ["Ga", 0.8335, 0.5008, 0.0569], ["Ga", 0.0012, 0.8334, 0.0558], ["Ga", 0.9979, 0.3337, 0.0582], ["N", 0.0, 0.5, 0.0713], ["N", 0.1667, 0.8333, 0.0713], ["N", 0.0, 0.0, 0.0713], ["N", 0.1667, 0.3333, 0.0713], ["N", 0.3333, 0.6667, 0.0713], ["N", 0.3333, 0.1667, 0.0713], ["N", 0.5, 0.5, 0.0713], ["N", 0.6667, 0.8333, 0.0713], ["N", 0.5, 0.0, 0.0713], ["N", 0.6667, 0.3333, 0.0713], ["N", 0.8333, 0.6667, 0.0713], ["N", 0.8333, 0.1667, 0.0713], ["Ga", 0.0, 0.5, 0.1144], ["Ga", 0.1667, 0.8333, 0.1144], ["Ga", 0.0, 0.0, 0.1144], ["Ga", 0.1667, 0.3333, 0.1144], ["Ga", 0.3333, 0.6667, 0.1144], ["Ga", 0.3333, 0.1667, 0.1144], ["Ga", 0.5, 0.5, 0.1144], ["Ga", 0.6667, 0.8333, 0.1144], ["Ga", 0.5, 0.0, 0.1144], ["Ga", 0.6667, 0.3333, 0.1144], ["Ga", 0.8333, 0.6667, 0.1144], ["Ga", 0.8333, 0.1667, 0.1144], ["N", 0.1667, 0.6667, 0.1285], ["N", 0.3333, 1.0, 0.1285], ["N", 0.1667, 0.1667, 0.1285], ["N", 0.3333, 0.5, 0.1285], ["N", 0.5, 0.8333, 0.1285], ["N", 0.5, 0.3333, 0.1285], ["N", 0.6667, 0.6667, 0.1285], ["N", 0.8333, 1.0, 0.1285], ["N", 0.6667, 0.1667, 0.1285], ["N", 0.8333, 0.5, 0.1285], ["N", 0.0, 0.8333, 0.1285], ["N", 1.0, 0.3333, 0.1285], ["Ga", 0.1667, 0.6667, 0.1716], ["Ga", 0.3333, 1.0, 0.1716], ["Ga", 0.1667, 0.1667, 0.1716], ["Ga", 0.3333, 0.5, 0.1716], ["Ga", 0.5, 0.8333, 0.1716], ["Ga", 0.5, 0.3333, 0.1716], ["Ga", 0.6667, 0.6667, 0.1716], ["Ga", 0.8333, 1.0, 0.1716], ["Ga", 0.6667, 0.1667, 0.1716], ["Ga", 0.8333, 0.5, 0.1716], ["Ga", 0.0, 0.8333, 0.1716], ["Ga", 1.0, 0.3333, 0.1716], ["N", 0.0, 0.5, 0.1857], ["N", 0.1667, 0.8333, 0.1857], ["N", 0.0, 0.0, 0.1857], ["N", 0.1667, 0.3333, 0.1857], ["N", 0.3333, 0.6667, 0.1857], ["N", 0.3333, 0.1667, 0.1857], ["N", 0.5, 0.5, 0.1857], ["N", 0.6667, 0.8333, 0.1857], ["N", 0.5, 0.0, 0.1857], ["N", 0.6667, 0.3333, 0.1857], ["N", 0.8333, 0.6667, 0.1857], ["N", 0.8333, 0.1667, 0.1857], ["Ga", 0.0, 0.5, 0.2288], ["Ga", 0.1667, 0.8333, 0.2288], ["Ga", 0.0, 0.0, 0.2288], ["Ga", 0.1667, 0.3333, 0.2288], ["Ga", 0.3333, 0.6667, 0.2288], ["Ga", 0.3333, 0.1667, 0.2288], ["Ga", 0.5, 0.5, 0.2288], ["Ga", 0.6667, 0.8333, 0.2288], ["Ga", 0.5, 0.0, 0.2288], ["Ga", 0.6667, 0.3333, 0.2288], ["Ga", 0.8333, 0.6667, 0.2288], ["Ga", 0.8333, 0.1667, 0.2288], ["N", 0.1667, 0.6667, 0.2429], ["N", 0.3333, 1.0, 0.2429], ["N", 0.1667, 0.1667, 0.2429], ["N", 0.3333, 0.5, 0.2429], ["N", 0.5, 0.8333, 0.2429], ["N", 0.5, 0.3333, 0.2429], ["N", 0.6667, 0.6667, 0.2429], ["N", 0.8333, 1.0, 0.2429], ["N", 0.6667, 0.1667, 0.2429], ["N", 0.8333, 0.5, 0.2429], ["N", 0.0, 0.8333, 0.2429], ["N", 1.0, 0.3333, 0.2429], ["H", 0.3333, 1.0, 0.2654], ["H", 0.1667, 0.1667, 0.2654], ["H", 0.3333, 0.5, 0.2654], ["H", 0.5, 0.8333, 0.2654], ["H", 0.6667, 0.6667, 0.2654], ["H", 0.6667, 0.1667, 0.2654], ["H", 0.8333, 0.5, 0.2654], ["H", 0.0, 0.8333, 0.2654], ["H", 1.0, 0.3333, 0.2654], ["O", 0.2619, 0.5607, 0.7712], ["Y", 0.4328, 0.5142, 0.7492], ["Y", 0.668, 0.1586, 0.9346], ["Y", 0.6558, 0.6874, 0.9351], ["Tb", 0.2059, 0.957, 0.6954], ["Tb", 0.8015, 0.6568, 0.8697], ["O", 0.7095, 0.8698, 0.9605], ["Tb", 0.7216, 0.7024, 0.8061], ["O", 0.8728, 0.1854, 0.9591], ["O", 0.6551, 0.0073, 0.7145], ["O", 0.2769, 0.8397, 0.896], ["Tb", 0.9413, 0.8357, 0.7472], ["Y", 0.2246, 0.3908, 0.8099], ["O", 0.9537, 0.4817, 0.8487], ["O", 0.1642, 0.5784, 0.7107], ["O", 0.5122, 0.7311, 0.9062], ["O", 0.1745, 0.7338, 0.807], ["O", 0.3616, 0.366, 0.8436], ["O", 0.1529, 0.8089, 0.6591], ["O", 0.0469, 0.0097, 0.9551], ["Y", 0.4815, 0.0774, 0.746], ["O", 0.7676, 0.0546, 0.8352], ["O", 0.951, 0.2086, 0.7056], ["O", 0.347, 0.1485, 0.7236], ["O", 0.255, 0.3625, 0.72], ["O", 0.8809, 0.4262, 0.71], ["O", 0.4849, 0.6844, 0.7147], ["O", 0.6375, 0.2191, 0.8519], ["O", 0.7239, 0.0604, 0.9003], ["O", 0.6547, 0.8236, 0.6607], ["Tb", 0.6365, 0.8576, 0.7493], ["O", 0.8156, 0.6331, 0.771], ["O", 0.5007, 0.0365, 0.6598], ["Tb", 0.146, 0.6405, 0.8688], ["O", 0.8342, 0.6774, 0.9589], ["O", 0.3031, 0.1596, 0.662], ["Tb", 0.4018, 0.5434, 0.8764], ["O", 0.615, 0.2418, 0.7184], ["O", 0.2141, 0.5529, 0.9013], ["O", 0.6626, 0.5188, 0.9059], ["O", 0.9978, 0.4977, 0.961], ["O", 0.0229, 0.2066, 0.9022], ["O", 0.1413, 0.114, 0.8117], ["Tb", 0.8371, 0.991, 0.6877], ["Y", 0.7474, 0.4293, 0.7466], ["Y", 0.0466, 0.3809, 0.7376], ["O", 0.3388, 0.885, 0.7198], ["O", 0.8756, 0.3558, 0.9105], ["Y", 0.1801, 0.7097, 0.7501], ["O", 0.5088, 0.9279, 0.7766], ["O", 0.0031, 0.0078, 0.6587], ["O", 0.5067, 0.9733, 0.9585], ["O", 0.8193, 0.8389, 0.8993], ["O", 0.9394, 0.7729, 0.8296], ["O", 0.5952, 0.485, 0.7211], ["Tb", 0.2068, 0.1599, 0.7578], ["O", 0.0641, 0.0298, 0.7186], ["O", 0.9665, 0.4929, 0.7667], ["Y", 0.0773, 0.3916, 0.9319], ["O", 0.7735, 0.8158, 0.7186], ["Y", 0.5987, 0.0825, 0.8153], ["Tb", 0.8602, 0.2603, 0.8672], ["O", 0.1592, 0.9353, 0.7682], ["Y", 0.139, 0.2027, 0.6845], ["Tb", 0.4961, 0.3014, 0.6887], ["Y", 0.3821, 0.7363, 0.8071], ["Tb", 0.7548, 0.2251, 0.6876], ["Y", 0.5096, 0.3177, 0.819], ["O", 0.0474, 0.2695, 0.8404], ["O", 0.4908, 0.1588, 0.9122], ["Tb", 0.9308, 0.5706, 0.8087], ["O", 0.3385, 0.6947, 0.6555], ["O", 0.6157, 0.2499, 0.7809], ["Tb", 0.3577, 0.7716, 0.9332], ["O", 0.3895, 0.0794, 0.824], ["O", 0.1954, 0.8275, 0.9565], ["Y", 0.6517, 0.8848, 0.8707], ["O", 0.3814, 0.3469, 0.7814], ["O", 0.478, 0.4848, 0.6617], ["O", 0.6744, 0.3392, 0.6594], ["O", 0.4772, 0.8914, 0.845], ["Y", 0.174, 0.205, 0.8708], ["O", 0.6255, 0.6925, 0.8504], ["O", 0.9817, 0.6799, 0.8975], ["Y", 0.8541, 0.5206, 0.9327], ["Tb", 0.9428, 0.0982, 0.8065], ["Y", 0.4148, 0.0402, 0.8725], ["Tb", 0.4854, 0.3403, 0.9271], ["Y", 0.0023, 0.6121, 0.6831], ["O", 0.2859, 0.5768, 0.8406], ["Tb", 0.1117, 0.8832, 0.9186], ["O", 0.195, 0.0202, 0.8765], ["O", 0.8098, 0.1243, 0.6543], ["O", 0.8369, 0.6518, 0.6611], ["Y", 0.6646, 0.6499, 0.6862], ["O", 0.6643, 0.3384, 0.9583], ["O", 0.5407, 0.6831, 0.7825], ["Tb", 0.1636, 0.9335, 0.8173], ["O", 0.1587, 0.3667, 0.6558], ["O", 0.0655, 0.2507, 0.7729], ["O", 0.3244, 0.3531, 0.9035], ["O", 0.7077, 0.511, 0.8263], ["Tb", 0.8826, 0.0267, 0.9293], ["O", 0.0414, 0.7493, 0.7185], ["O", 0.5042, 0.495, 0.9602], ["Tb", 0.3061, 0.5326, 0.6844], ["O", 0.824, 0.9081, 0.7786], ["O", 0.2896, 0.5957, 0.9622], ["Y", 0.4761, 0.8656, 0.6851]]}, "structure_after_r2scan": {"lattice_angstrom": [[9.567, 5.524, 0.0], [-9.567, 5.524, 0.0], [0.0, 0.0, 45.404]], "sites_fractional": [["Ga", 0.9979, 0.4979, 0.6079], ["Ga", 0.1614, 0.8296, 0.6193], ["Ga", 0.9979, 0.9999, 0.6193], ["Ga", 0.1638, 0.3369, 0.6164], ["Ga", 0.3362, 0.6737, 0.6155], ["Ga", 0.324, 0.1627, 0.6201], ["Ga", 0.4921, 0.4957, 0.62], ["Ga", 0.6631, 0.8345, 0.6196], ["Ga", 0.5001, 0.0096, 0.6192], ["Ga", 0.6653, 0.3327, 0.6195], ["Ga", 0.8305, 0.6692, 0.6203], ["Ga", 0.8269, 0.1588, 0.6162], ["N", 0.165, 0.6668, 0.6024], ["N", 0.327, 0.9983, 0.6049], ["N", 0.1631, 0.1685, 0.604], ["N", 0.3329, 0.5032, 0.6033], ["N", 0.5028, 0.8427, 0.6036], ["N", 0.4952, 0.3302, 0.6056], ["N", 0.6609, 0.6636, 0.6056], ["N", 0.8311, 0.9936, 0.6031], ["N", 0.6658, 0.1706, 0.603], ["N", 0.8311, 0.5022, 0.6042], ["N", 0.9966, 0.8324, 0.6045], ["N", 0.9944, 0.3292, 0.6022], ["Ga", 0.1688, 0.6695, 0.5595], ["Ga", 0.3329, 0.0003, 0.5618], ["Ga", 0.1663, 0.1659, 0.5613], ["Ga", 0.3343, 0.5004, 0.5607], ["Ga", 0.5023, 0.8364, 0.5611], ["Ga", 0.4985, 0.3326, 0.5621], ["Ga", 0.6655, 0.6665, 0.5621], ["Ga", 0.8331, 0.9979, 0.5609], ["Ga", 0.6659, 0.1669, 0.5608], ["Ga", 0.8298, 0.5004, 0.5603], ["Ga", 0.9993, 0.8334, 0.5617], ["Ga", 0.9993, 0.3303, 0.5593], ["N", 0.0, 0.5, 0.5467], ["N", 0.1667, 0.8333, 0.5467], ["N", 0.0, 0.0, 0.5467], ["N", 0.1667, 0.3333, 0.5467], ["N", 0.3333, 0.6667, 0.5467], ["N", 0.3333, 0.1667, 0.5467], ["N", 0.5, 0.5, 0.5467], ["N", 0.6667, 0.8333, 0.5467], ["N", 0.5, 0.0, 0.5467], ["N", 0.6667, 0.3333, 0.5467], ["N", 0.8333, 0.6667, 0.5467], ["N", 0.8333, 0.1667, 0.5467], ["Ga", 0.0, 0.5, 0.5035], ["Ga", 0.1667, 0.8333, 0.5035], ["Ga", 0.0, 0.0, 0.5035], ["Ga", 0.1667, 0.3333, 0.5035], ["Ga", 0.3333, 0.6667, 0.5035], ["Ga", 0.3333, 0.1667, 0.5035], ["Ga", 0.5, 0.5, 0.5035], ["Ga", 0.6667, 0.8333, 0.5035], ["Ga", 0.5, 0.0, 0.5035], ["Ga", 0.6667, 0.3333, 0.5035], ["Ga", 0.8333, 0.6667, 0.5035], ["Ga", 0.8333, 0.1667, 0.5035], ["N", 0.1667, 0.6667, 0.4895], ["N", 0.3333, 1.0, 0.4895], ["N", 0.1667, 0.1667, 0.4895], ["N", 0.3333, 0.5, 0.4895], ["N", 0.5, 0.8333, 0.4895], ["N", 0.5, 0.3333, 0.4895], ["N", 0.6667, 0.6667, 0.4895], ["N", 0.8333, 1.0, 0.4895], ["N", 0.6667, 0.1667, 0.4895], ["N", 0.8333, 0.5, 0.4895], ["N", 0.0, 0.8333, 0.4895], ["N", 1.0, 0.3333, 0.4895], ["Ga", 0.1667, 0.6667, 0.4463], ["Ga", 0.3333, 1.0, 0.4463], ["Ga", 0.1667, 0.1667, 0.4463], ["Ga", 0.3333, 0.5, 0.4463], ["Ga", 0.5, 0.8333, 0.4463], ["Ga", 0.5, 0.3333, 0.4463], ["Ga", 0.6667, 0.6667, 0.4463], ["Ga", 0.8333, 1.0, 0.4463], ["Ga", 0.6667, 0.1667, 0.4463], ["Ga", 0.8333, 0.5, 0.4463], ["Ga", 0.0, 0.8333, 0.4463], ["Ga", 1.0, 0.3333, 0.4463], ["N", 0.0, 0.5, 0.4323], ["N", 0.1667, 0.8333, 0.4323], ["N", 0.0, 0.0, 0.4323], ["N", 0.1667, 0.3333, 0.4323], ["N", 0.3333, 0.6667, 0.4323], ["N", 0.3333, 0.1667, 0.4323], ["N", 0.5, 0.5, 0.4323], ["N", 0.6667, 0.8333, 0.4323], ["N", 0.5, 0.0, 0.4323], ["N", 0.6667, 0.3333, 0.4323], ["N", 0.8333, 0.6667, 0.4323], ["N", 0.8333, 0.1667, 0.4323], ["Ga", 0.0, 0.5, 0.3891], ["Ga", 0.1667, 0.8333, 0.3891], ["Ga", 0.0, 0.0, 0.3891], ["Ga", 0.1667, 0.3333, 0.3891], ["Ga", 0.3333, 0.6667, 0.3891], ["Ga", 0.3333, 0.1667, 0.3891], ["Ga", 0.5, 0.5, 0.3891], ["Ga", 0.6667, 0.8333, 0.3891], ["Ga", 0.5, 0.0, 0.3891], ["Ga", 0.6667, 0.3333, 0.3891], ["Ga", 0.8333, 0.6667, 0.3891], ["Ga", 0.8333, 0.1667, 0.3891], ["N", 0.1667, 0.6667, 0.375], ["N", 0.3333, 1.0, 0.375], ["N", 0.1667, 0.1667, 0.375], ["N", 0.3333, 0.5, 0.375], ["N", 0.5, 0.8333, 0.375], ["N", 0.5, 0.3333, 0.375], ["N", 0.6667, 0.6667, 0.375], ["N", 0.8333, 1.0, 0.375], ["N", 0.6667, 0.1667, 0.375], ["N", 0.8333, 0.5, 0.375], ["N", 0.0, 0.8333, 0.375], ["N", 1.0, 0.3333, 0.375], ["H", 0.3333, 1.0, 0.3526], ["H", 0.1667, 0.1667, 0.3526], ["H", 0.3333, 0.5, 0.3526], ["H", 0.5, 0.8333, 0.3526], ["H", 0.6667, 0.6667, 0.3526], ["H", 0.6667, 0.1667, 0.3526], ["H", 0.8333, 0.5, 0.3526], ["H", 0.0, 0.8333, 0.3526], ["H", 1.0, 0.3333, 0.3526], ["Ga", 0.0032, 0.5057, 0.9998], ["Ga", 0.1677, 0.8293, 0.9964], ["Ga", 0.0038, 0.9956, 0.9953], ["Ga", 0.171, 0.337, 0.0079], ["Ga", 0.3272, 0.6552, 0.9998], ["Ga", 0.3369, 0.1651, 0.0077], ["Ga", 0.5038, 0.5025, 0.0004], ["Ga", 0.6721, 0.8393, 0.0001], ["Ga", 0.5007, 0.9921, 0.9983], ["Ga", 0.6704, 0.3353, 0.999], ["Ga", 0.8349, 0.6702, 0.9986], ["Ga", 0.8396, 0.1673, 0.9991], ["N", 0.1685, 0.6686, 0.0147], ["N", 0.3349, 0.997, 0.0134], ["N", 0.1677, 0.1655, 0.0133], ["N", 0.3387, 0.4982, 0.0164], ["N", 0.4977, 0.8262, 0.0138], ["N", 0.5031, 0.3336, 0.0145], ["N", 0.6692, 0.6695, 0.0143], ["N", 0.844, 0.0041, 0.0138], ["N", 0.6687, 0.165, 0.0127], ["N", 0.8334, 0.5017, 0.014], ["N", 0.0054, 0.8349, 0.0127], ["N", 0.0034, 0.3366, 0.0145], ["Ga", 0.1667, 0.6674, 0.0568], ["Ga", 0.3332, 0.996, 0.0572], ["Ga", 0.1642, 0.1641, 0.0582], ["Ga", 0.336, 0.5023, 0.0586], ["Ga", 0.4998, 0.832, 0.0565], ["Ga", 0.5027, 0.3356, 0.0578], ["Ga", 0.6681, 0.6681, 0.0568], ["Ga", 0.8351, 0.0004, 0.0564], ["Ga", 0.6666, 0.1662, 0.056], ["Ga", 0.8333, 0.5011, 0.0566], ["Ga", 0.0007, 0.8332, 0.0557], ["Ga", 0.9979, 0.3339, 0.0578], ["N", 0.0, 0.5, 0.0713], ["N", 0.1667, 0.8333, 0.0713], ["N", 0.0, 0.0, 0.0713], ["N", 0.1667, 0.3333, 0.0713], ["N", 0.3333, 0.6667, 0.0713], ["N", 0.3333, 0.1667, 0.0713], ["N", 0.5, 0.5, 0.0713], ["N", 0.6667, 0.8333, 0.0713], ["N", 0.5, 0.0, 0.0713], ["N", 0.6667, 0.3333, 0.0713], ["N", 0.8333, 0.6667, 0.0713], ["N", 0.8333, 0.1667, 0.0713], ["Ga", 0.0, 0.5, 0.1144], ["Ga", 0.1667, 0.8333, 0.1144], ["Ga", 0.0, 0.0, 0.1144], ["Ga", 0.1667, 0.3333, 0.1144], ["Ga", 0.3333, 0.6667, 0.1144], ["Ga", 0.3333, 0.1667, 0.1144], ["Ga", 0.5, 0.5, 0.1144], ["Ga", 0.6667, 0.8333, 0.1144], ["Ga", 0.5, 0.0, 0.1144], ["Ga", 0.6667, 0.3333, 0.1144], ["Ga", 0.8333, 0.6667, 0.1144], ["Ga", 0.8333, 0.1667, 0.1144], ["N", 0.1667, 0.6667, 0.1285], ["N", 0.3333, 1.0, 0.1285], ["N", 0.1667, 0.1667, 0.1285], ["N", 0.3333, 0.5, 0.1285], ["N", 0.5, 0.8333, 0.1285], ["N", 0.5, 0.3333, 0.1285], ["N", 0.6667, 0.6667, 0.1285], ["N", 0.8333, 1.0, 0.1285], ["N", 0.6667, 0.1667, 0.1285], ["N", 0.8333, 0.5, 0.1285], ["N", 0.0, 0.8333, 0.1285], ["N", 1.0, 0.3333, 0.1285], ["Ga", 0.1667, 0.6667, 0.1716], ["Ga", 0.3333, 1.0, 0.1716], ["Ga", 0.1667, 0.1667, 0.1716], ["Ga", 0.3333, 0.5, 0.1716], ["Ga", 0.5, 0.8333, 0.1716], ["Ga", 0.5, 0.3333, 0.1716], ["Ga", 0.6667, 0.6667, 0.1716], ["Ga", 0.8333, 1.0, 0.1716], ["Ga", 0.6667, 0.1667, 0.1716], ["Ga", 0.8333, 0.5, 0.1716], ["Ga", 0.0, 0.8333, 0.1716], ["Ga", 1.0, 0.3333, 0.1716], ["N", 0.0, 0.5, 0.1857], ["N", 0.1667, 0.8333, 0.1857], ["N", 0.0, 0.0, 0.1857], ["N", 0.1667, 0.3333, 0.1857], ["N", 0.3333, 0.6667, 0.1857], ["N", 0.3333, 0.1667, 0.1857], ["N", 0.5, 0.5, 0.1857], ["N", 0.6667, 0.8333, 0.1857], ["N", 0.5, 0.0, 0.1857], ["N", 0.6667, 0.3333, 0.1857], ["N", 0.8333, 0.6667, 0.1857], ["N", 0.8333, 0.1667, 0.1857], ["Ga", 0.0, 0.5, 0.2288], ["Ga", 0.1667, 0.8333, 0.2288], ["Ga", 0.0, 0.0, 0.2288], ["Ga", 0.1667, 0.3333, 0.2288], ["Ga", 0.3333, 0.6667, 0.2288], ["Ga", 0.3333, 0.1667, 0.2288], ["Ga", 0.5, 0.5, 0.2288], ["Ga", 0.6667, 0.8333, 0.2288], ["Ga", 0.5, 0.0, 0.2288], ["Ga", 0.6667, 0.3333, 0.2288], ["Ga", 0.8333, 0.6667, 0.2288], ["Ga", 0.8333, 0.1667, 0.2288], ["N", 0.1667, 0.6667, 0.2429], ["N", 0.3333, 1.0, 0.2429], ["N", 0.1667, 0.1667, 0.2429], ["N", 0.3333, 0.5, 0.2429], ["N", 0.5, 0.8333, 0.2429], ["N", 0.5, 0.3333, 0.2429], ["N", 0.6667, 0.6667, 0.2429], ["N", 0.8333, 1.0, 0.2429], ["N", 0.6667, 0.1667, 0.2429], ["N", 0.8333, 0.5, 0.2429], ["N", 0.0, 0.8333, 0.2429], ["N", 1.0, 0.3333, 0.2429], ["H", 0.3333, 1.0, 0.2654], ["H", 0.1667, 0.1667, 0.2654], ["H", 0.3333, 0.5, 0.2654], ["H", 0.5, 0.8333, 0.2654], ["H", 0.6667, 0.6667, 0.2654], ["H", 0.6667, 0.1667, 0.2654], ["H", 0.8333, 0.5, 0.2654], ["H", 0.0, 0.8333, 0.2654], ["H", 1.0, 0.3333, 0.2654], ["O", 0.2427, 0.5655, 0.7708], ["Y", 0.4208, 0.5131, 0.7492], ["Y", 0.6576, 0.1576, 0.9349], ["Y", 0.6453, 0.6864, 0.935], ["Tb", 0.18, 0.952, 0.6935], ["Tb", 0.788, 0.6551, 0.8696], ["O", 0.7003, 0.8669, 0.9608], ["Tb", 0.6991, 0.6997, 0.8067], ["O", 0.8636, 0.1853, 0.9593], ["O", 0.6531, 0.0017, 0.7125], ["O", 0.2634, 0.8396, 0.8963], ["Tb", 0.9233, 0.828, 0.7488], ["Y", 0.2093, 0.3878, 0.8102], ["O", 0.9349, 0.4775, 0.849], ["O", 0.1466, 0.5804, 0.7089], ["O", 0.5012, 0.7309, 0.9069], ["O", 0.1549, 0.7294, 0.8163], ["O", 0.3443, 0.36, 0.8439], ["O", 0.1373, 0.7949, 0.6587], ["O", 0.0387, 0.0094, 0.9553], ["Y", 0.4416, 0.0767, 0.7482], ["O", 0.7494, 0.0531, 0.8357], ["O", 0.9469, 0.2125, 0.7062], ["O", 0.3206, 0.154, 0.7215], ["O", 0.2369, 0.3676, 0.7217], ["O", 0.8628, 0.4201, 0.7115], ["O", 0.4714, 0.6841, 0.7146], ["O", 0.6211, 0.216, 0.8522], ["O", 0.7106, 0.0571, 0.9007], ["O", 0.6517, 0.8253, 0.6605], ["Tb", 0.6197, 0.8579, 0.7493], ["O", 0.7854, 0.6228, 0.7714], ["O", 0.508, 0.0446, 0.659], ["Tb", 0.1338, 0.6434, 0.8671], ["O", 0.8275, 0.6783, 0.9586], ["O", 0.2973, 0.1569, 0.6609], ["Tb", 0.3883, 0.5427, 0.8766], ["O", 0.5921, 0.2259, 0.7196], ["O", 0.2031, 0.5542, 0.9009], ["O", 0.6504, 0.5159, 0.9063], ["O", 0.9891, 0.499, 0.9605], ["O", 0.0109, 0.2069, 0.9025], ["O", 0.1253, 0.1112, 0.8084], ["Tb", 0.8359, 0.9893, 0.689], ["Y", 0.7264, 0.4224, 0.7471], ["Y", 0.0343, 0.3858, 0.7382], ["O", 0.3253, 0.8923, 0.718], ["O", 0.8596, 0.3509, 0.911], ["Y", 0.1691, 0.7136, 0.7475], ["O", 0.4816, 0.9256, 0.7761], ["O", 0.0082, 0.0062, 0.6598], ["O", 0.4989, 0.97, 0.9588], ["O", 0.8067, 0.8358, 0.8995], ["O", 0.919, 0.7776, 0.8284], ["O", 0.5783, 0.478, 0.7207], ["Tb", 0.1829, 0.1594, 0.7581], ["O", 0.0395, 0.0235, 0.7196], ["O", 0.9585, 0.5094, 0.7662], ["Y", 0.0672, 0.392, 0.9314], ["O", 0.7576, 0.8074, 0.7199], ["Y", 0.581, 0.0796, 0.8153], ["Tb", 0.8449, 0.2584, 0.8671], ["O", 0.1584, 0.9291, 0.7681], ["Y", 0.137, 0.207, 0.6863], ["Tb", 0.4897, 0.2974, 0.6874], ["Y", 0.3611, 0.7338, 0.8071], ["Tb", 0.7443, 0.217, 0.6886], ["Y", 0.4953, 0.3164, 0.8197], ["O", 0.0346, 0.2634, 0.8409], ["O", 0.4763, 0.1534, 0.913], ["Tb", 0.9147, 0.5733, 0.8091], ["O", 0.3407, 0.7008, 0.6548], ["O", 0.598, 0.2492, 0.7817], ["Tb", 0.3446, 0.7683, 0.933], ["O", 0.3768, 0.0806, 0.8242], ["O", 0.1869, 0.8271, 0.9567], ["Y", 0.6355, 0.8833, 0.8709], ["O", 0.3643, 0.3458, 0.7814], ["O", 0.4685, 0.481, 0.6614], ["O", 0.6801, 0.3452, 0.6596], ["O", 0.4617, 0.8899, 0.8455], ["Y", 0.1615, 0.2043, 0.8716], ["O", 0.6072, 0.6886, 0.8516], ["O", 0.9693, 0.6771, 0.8973], ["Y", 0.8427, 0.5186, 0.9323], ["Tb", 0.924, 0.0943, 0.8066], ["Y", 0.4019, 0.0386, 0.8728], ["Tb", 0.4743, 0.3386, 0.9275], ["Y", 0.9745, 0.6024, 0.6831], ["O", 0.2733, 0.5718, 0.8401], ["Tb", 0.099, 0.8802, 0.9185], ["O", 0.18, 0.0171, 0.8753], ["O", 0.8193, 0.1314, 0.6548], ["O", 0.822, 0.6546, 0.6609], ["Y", 0.6486, 0.6486, 0.6864], ["O", 0.6557, 0.3374, 0.9587], ["O", 0.5187, 0.6818, 0.7827], ["Tb", 0.1499, 0.9336, 0.8188], ["O", 0.1543, 0.3627, 0.6557], ["O", 0.0428, 0.2528, 0.7738], ["O", 0.3113, 0.3517, 0.9043], ["O", 0.6916, 0.5103, 0.8275], ["Tb", 0.8712, 0.0247, 0.9294], ["O", 0.0213, 0.7465, 0.7177], ["O", 0.4977, 0.4958, 0.9608], ["Tb", 0.2922, 0.5356, 0.6844], ["O", 0.805, 0.9049, 0.7786], ["O", 0.2788, 0.5892, 0.9624], ["Y", 0.4673, 0.871, 0.6851]]}, "definitions": "The barrier for holes is the channel's valence edge less the insulator's, and that for electrons is the insulator's conduction edge less the channel's. By our own rule, the glass's valence edge passes over one filled level for every 20 anions, which in oxides usually puts it 0.2 to 0.7 eV under the highest, and with nitrogen can put it further. Its conduction edge passes over up to as many empty levels that are spread over fewer than ten atoms.", "run_times": ["r²SCAN and HSE06 on the channel's crystal in our DFT code (4 atoms): 11 s on 16 vCPUs (Intel Xeon).", "melt, quench and vibrations of the glass with PET-MAD, 6 runs (95 atoms): 1,433 to 2,100 s each on 4 vCPUs (AMD EPYC).", "r²SCAN relaxation of the glass in our DFT code, 6 runs (95 atoms): 122 to 414 s each on 16 vCPUs (AMD EPYC, Intel Xeon).", "levels of the glass in our DFT code, once with HSE06 and twice with dielectric-dependent PBE0, 6 runs (95 atoms): 198 to 350 s each on 16 vCPUs (AMD EPYC, Intel Xeon).", "melt and quench of the insulator on the channel with PET-MAD, 10 runs (277 atoms): 621 to 1,674 s each on 16 vCPUs (AMD EPYC, Intel Xeon).", "r²SCAN relaxation of the stack in our DFT code, 10 runs (367 atoms): 305 to 1,172 s each on 16 vCPUs (AMD EPYC, Intel Xeon)."]}